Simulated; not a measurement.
{"formula": "Nb4Co2N", "space_group": "Fd-3m", "property": "phonon-limited electrical resistivity", "method": {"name": "An attempt at harmonic phonons and their coupling to the electrons by linear response in r²SCAN, without spin–orbit coupling", "program": "dft", "known_error": "In our tests, several metals that have been made had an imaginary phonon in PBEsol, and of the 48 that didn't, three had one in r²SCAN."}, "notes": ["The run wasn't on the structure given, but on the one to which it relaxes again in r²SCAN without moments.", "The remaining notes are on the crystal's structure and ground state.", "r²SCAN can give a metal moments that are too large, or that the real one lacks, and can choose the wrong order."], "values": {"resistivity_300K_microohm_cm": null}, "structure": {"origin_choice": 2, "cell": {"a": 11.601}, "sites": [["Nb", "16c", 0, 0, 0], ["Nb", "48f", 0.4385, 0.125, 0.125], ["Co", "32e", 0.2076, 0.2076, 0.2076], ["N", "16d", 0.5, 0.5, 0.5]], "relaxed_in": "r²SCAN", "starting_structure": "a calculated one from the Materials Project"}, "ground_state": {"method": "r²SCAN", "program": "dft", "energy_above_hull_meV_per_atom": 0, "magnetic_order": "ferromagnetic"}, "notes_on_the_results": {"notes": ["No value is given. The ground state has moments, which a run in PBEsol didn't keep, and this calculation is of the crystal without them.", "In r²SCAN it has an imaginary harmonic phonon, of 3.8i meV at Γ. The crystal may distort, or be held by its atoms' own motion, or the functional may be wrong. A mode this small can also come from too few k-points. Over the two modes of that frequency, Nb has 74% of the atoms' mean square displacement and Co 24%. Of the mean square motion between Nb and its nearest neighbours (Co and N), nearly all is across the bonds."]}, "run_times": {"this_property": ["r²SCAN single point, 2 runs (28 atoms): 14 s (3×3×3 k-mesh) and 33 s (6×6×6 k-mesh) on 4 vCPUs (AMD EPYC).", "r²SCAN relaxation (28 atoms, 5×5×5 k-mesh, 7 steps): 18 s on 16 vCPUs (AMD EPYC).", "r²SCAN DFPT electron–phonon coupling with its ground state, Boltzmann resistivity and Eliashberg equations, stopped early after an imaginary phonon (28 atoms, 108 k-points, 4-point q-mesh): 3.1 min on 60 vCPUs (AMD EPYC).", "Together these used 3.2 vCPU-hours."]}}